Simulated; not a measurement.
{"formula": "SrMg2Ir2", "space_group": "I4/mmm", "property": "Mössbauer parameters", "of": {"nucleus": "193Ir"}, "method": {"name": "r²SCAN", "program": "dft", "known_error": "These runs use's own PAW data, which differ from the ground state's."}, "notes": ["Spin–orbit coupling is left out, which can move the gradients at and beside Ir. In our tests it moved some heavy elements' by next to nothing, and Bi's in Bi₂Se₃ by over half."], "caution": "The crystal's structure or ground state is in some doubt; see the notes after the results.", "structure": {"cell": {"a": 4.397, "c": 10.942}, "sites": [["Sr", "2a", 0, 0, 0], ["Mg", "4d", 0, 0.5, 0.25], ["Ir", "4e", 0, 0, 0.3893]], "relaxed_in": "r²SCAN", "starting_structure": "a calculated one from the Open Quantum Materials Database"}, "values": {"sites": {"Ir": {"isomer_shift_mm_per_s": 2.0, "quadrupole_splitting_mm_per_s": 2.08, "Vzz_1e21_V_per_m2": 13.5, "asymmetry": 0, "Vzz_axis": "along c (towards a neighbouring Ir)"}}}, "ground_state": {"method": "r²SCAN", "program": "dft", "energy_above_hull_meV_per_atom": 75, "magnetic_order": "none"}, "notes_on_the_results": {"notes": ["The parameters are for atoms at rest. Velocities are for the γ ray of 73 keV. The splitting has the sign of eQVzz, for the ground level's tabulated quadrupole moment Q of +751 mb (Stone, IAEA, INDC(NDS)-0833, 2021).", "By Löwdin's projections in the DFT code, Ir's d orbitals hold 8.47 electrons, and dxy + dx²−y² − (dxz + dyz)/2 − dz² is +0.39, with z along the axis of Vzz. These counts move charge from anions to cations, so they compare only between sites with like neighbours, and to about 0.03 electron. A positive imbalance makes Vzz more positive, but uneven p orbitals, which aren't counted, often outweigh it.", "The isomer shift is against Ir metal, from the density at the nucleus by a straight line that is fitted to the measured shifts of 7 sites. So few sites make the known error itself unsure, and five of them are complex ions, which we calculated in salts of our own choice.", "The remaining notes are on the crystal's structure and ground state.", "The ground state's bands, in r²SCAN, touch or overlap only slightly, and that functional can close a real gap.", "Spin–orbit coupling takes the ground state's density of states at the Fermi level from 0.17 to 0.25 per eV per atom."]}, "run_times": {"this_property": ["r²SCAN single point with electric field gradients (5 atoms, 4,000 k-points): 96 s on 4 vCPUs (Intel Xeon).", "r²SCAN single point with electric field gradients on a coarser k-mesh as a check (5 atoms, 1,600 k-points): 37 s on 4 vCPUs (Intel Xeon).", "r²SCAN single point (5 atoms, 864 k-points): 11 s on 4 vCPUs (AMD EPYC).", "Together these used 9.6 vCPU-minutes."]}}